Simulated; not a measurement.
{"step": "Ti(CH3CH(CH2)CH3)(N(CH3)2)2Cl* → Ti(CH3C(CH2)CH3)(N(CH3)2)2Cl* + H*", "abbreviations": {"CH3CH(CH2)CH3": "isobutyl, C4H9"}, "face": "γ-TiAl(110)", "about": "Part of a network of reactions for the thermal atomic layer deposition of TiAl on itself. The slab was cut from the crystal at rev-vdW-DF2's lattice (a = 2.808, c = 4.064 Å), and is 8.4 Å thick, with its lowest 57% of atoms held and Al outermost. Its indices are those of the usual four-atom cell, whose a is √2 times that one. In rev-vdW-DF2 it had the lowest surface energy, by only 1 to 3%, of 8 endings of 5 low-index faces that aren't polar, each in its smallest cell, at chemical potentials midway between those of the film's equilibria with its two neighbouring solids. In rev-vdW-DF2's tests of this slab with Cl, CO and an adatom, a finer k-mesh than the energies' moved an energy of adsorption by up to 0.02 eV (1.3%), a wider cell (where the site was the same) by 0.02 eV (1.4%), and more held layers by 0.09 eV (6.0%), where the percentages are of those energies' mean size. The film is taken to be this form of the crystal, though it may grow in another, or be amorphous. The clean slab has no moment in rev-vdW-DF2, but r²SCAN+rVV10 has a magnetic state that is 5 meV an atom lower, which isn't used.", "method": "Plane-wave PAW DFT in our DFT code. rev-vdW-DF2 made the structures and vibrations, from starts that learned potentials proposed, and r²SCAN+rVV10, optB88-vdW and RPBE are single points on those structures. optB88-vdW is close kin to rev-vdW-DF2, so their agreement shows little, and RPBE has no dispersion, so it binds large fragments too weakly. A star marks what is adsorbed. Each fragment is alone in its cell on a clean face, where a film that grows is crowded and rough. Energies are electronic, with no zero-point energy unless they say so. The slab is Al64Ti48, with its lowest 64 atoms held, in a cell of 1.83 nm² by 27.5 Å, with a dipole correction. Its k-mesh is 2×2 shifted for structures and 2×2 shifted for energies, which are extrapolated from a Gaussian smearing of 0.2 eV. Each energy had a search for lower electronic states. rev-vdW-DF2's also tested for a magnet, and the other methods have spin only where it found one. Wavenumbers are with the slab held still, so by the reduced mass the stretch of a bond to one of its atoms is too low, by up to about half where that atom is much the lighter. Reactants and products are each at their lowest found, and apart, from runs that aren't among those timed here. Atoms count as bonded within 1.22 times the sum of their covalent radii plus 0.1 Å, and hollows of different stacking aren't told apart.", "search": "The learned potential PET-MAD began 18 scans and 40 guesses with the bonds half made, and refined the lowest, which it also tried at 24 other places. Another learned potential climbed from 32 copies of the lowest tops. DFT tried 1 of the lowest paths, and a lower one may exist. Moves between sites and conformers are taken to be faster than the step. One calculator jumped between all these structures, which is the likely cause of any warning on its trajectory's energy.", "known_errors": ["Against 15 barriers of small molecules on Ru, Rh, Ir and NiAl, derived from measurements (three are those of functionals that match molecular beams, one of them RPBE), the mean absolute error was 0.41 eV (46% of the mean size) in rev-vdW-DF2, 0.50 (55%) in r²SCAN+rVV10, 0.35 (39%) in optB88-vdW and 0.16 (18%) in RPBE. On average rev-vdW-DF2 put the 7 from the gas 0.56 eV (77%) too low, the 5 splittings on the surface 0.29 eV (31%) too low and the 3 recombinations 0.28 eV (22%) too high. In rev-vdW-DF2, 29 differences between them of over 0.2 eV (0.87 on average) were 58% off, and 86% had the right sign. So rev-vdW-DF2 missed our pass mark (0.2 eV and 25%, with differences under 50% off and 85% right in sign). RPBE met it. Trends between faces are barely tested. No measured case had a halogen, a precursor or a large ligand, or was on Mo or a silicide.", "In all 26 whole reactions that were checked against tabulated enthalpies (of metal halides, carbonyls and RuO₄), all four methods put the way from the gaseous precursor to the film too far uphill, by a mean 1.6 to 1.9 eV a molecule (47% to 57% of the mean size). Their spread doesn't show this error, and how it's shared among the steps is unknown.", "A random 162 steps were searched again on PET-MAD alone, about three times as hard and from another seed. In rev-vdW-DF2 its top was over 0.1 eV lower (about 14% of a typical barrier) in 24, and that much higher in 11. Only 10 of the lower ones were converged saddles that lead to the products, and those were at most 0.5 eV lower.", "As a test of the program alone, VASP made r²SCAN+rVV10 single points on the same structures for 1099 steps of smaller fragments without spin. Its barriers differed from our DFT code's by a mean 0.004 eV (0.6% of their mean size), and by at most 0.03."], "outcome": "The top is a saddle that was converged on DFT's forces, with a negative curvature along its mode. DFT relaxations from its two sides gave the structures before and after it. Those could stop at 0.05 eV/Å, so either may be a shelf and no true minimum.", "top_above_the_reactants_eV": {"r²SCAN+rVV10": 1.33, "optB88-vdW": 1.32, "RPBE": 1.5}, "reaction_energy_eV": {"rev-vdW-DF2": 0.06, "r²SCAN+rVV10": 0.12, "optB88-vdW": 0.08, "RPBE": 0.4, "range": "0.34 eV, 206% of their mean size (0.06 eV without RPBE)", "signs": "agree"}, "rates": {"about": "By transition-state theory, at kT/h over the highest in free energy of the top and the two sides, with no tunnelling, diffusion or count of equivalent paths. Where two fragments meet, a constant is per site, and is to be multiplied by both coverages. The adsorbate's atoms vibrate harmonically on a rigid slab, with imaginary modes and those under 50 cm⁻¹ raised to that, which understates the entropy of what is loosely bound.", "°C": [200, 300, 400], "forward": {"rev-vdW-DF2_zero_point_change_to_the_top_eV": -0.23, "rev-vdW-DF2_prefactor_over_the_top_at_300_°C_per_s": "6.7e+12", "log10_rate_constant_per_s": {"rev-vdW-DF2": [1.7, 3.8, 5.2], "r²SCAN+rVV10": [1.0, 3.1, 4.7], "optB88-vdW": [1.2, 3.3, 4.8], "RPBE": [-0.8, 1.7, 3.4], "range": [2.5, 2.1, 1.8], "range_without_RPBE": [0.7, 0.7, 0.5]}}, "backward": {"rev-vdW-DF2_zero_point_change_to_the_top_eV": -0.06, "rev-vdW-DF2_prefactor_over_the_top_at_300_°C_per_s": "3.8e+13", "log10_rate_constant_per_s": {"rev-vdW-DF2": [1.3, 3.5, 5.1], "r²SCAN+rVV10": [1.2, 3.4, 5.0], "optB88-vdW": [1.0, 3.3, 4.9], "RPBE": [2.4, 4.4, 5.9], "range": [1.4, 1.1, 1.0], "range_without_RPBE": [0.3, 0.2, 0.2]}}}, "in_rev-vdW-DF2": {"apart": {"Ti(CH3CH(CH2)CH3)(N(CH3)2)2Cl*": "Ti to 4 Al and 1 Ti; C to 1 Al; N to 1 Al (×2); Cl to 1 Al", "Ti(CH3C(CH2)CH3)(N(CH3)2)2Cl*": "Ti to 4 Al and 1 Ti; C to 1 Al (×2); N to 1 Al (×2); Cl to 1 Al", "H*": "H to 1 Al and 2 Ti"}, "along_the_path": {"before": {"eV_against_the_top_on_the_structures_mesh": -1.25, "parting_C5–H6_Å": 1.11, "bonded": "Ti to 4 Al and 1 Ti; C to 1 Al; N to 1 Al (×2); Cl to 1 Al"}, "top": {"eV_against_the_top_on_the_structures_mesh": 0.0, "parting_C5–H6_Å": 1.84, "bonded": "Ti to 4 Al and 1 Ti; C to 1 Al; H to 1 Al and 1 Ti; N to 1 Al (×2); Cl to 1 Al"}, "after": {"eV_against_the_top_on_the_structures_mesh": -1.14, "parting_C5–H6_Å": 3.43, "bonded": "Ti to 4 Al and 1 Ti; H to 2 Al and 1 Ti; N to 1 Al (×2); Cl to 1 Al"}}, "at_the_top": {"bonds_to_the_slab_Å": {"Ti1–Al(s)": [2.75, 2.86, 2.89, 2.97], "Ti1–Ti(s)": [2.8], "C2–Al(s)": [2.28], "H6–Al(s)": [1.95], "H6–Ti(s)": [2.12], "N19–Al(s)": [1.96], "N28–Al(s)": [1.97], "Cl33–Al(s)": [2.42]}, "own_bonds_Å": {"Ti1–C2": 2.36, "C2–C5": 1.46, "C5–C7": 1.5, "C5–C11": 1.5, "Ti1–N19": 2.34, "C15–N19": 1.48, "N19–C20": 1.48, "Ti1–N28": 2.32, "C24–N28": 1.48, "N28–C29": 1.47, "Ti1–Cl33": 2.44}, "bader_charge_e": -2.3, "bader_charges_e": {"Ti1": 1.22, "C2": -0.59, "C5": -0.03, "C7": 0.02, "C11": -0.0, "C15": 0.29, "N19": -1.35, "C20": 0.29, "C24": 0.3, "N28": -1.34, "C29": 0.28, "Cl33": -0.77}, "work_function_eV": {"clean": 4.27, "with_it": 3.68}, "d_band_centre_of_the_bonded_atoms_when_clean_eV": 1.13, "largest_move_of_a_slab_atom_Å": 0.19, "wavenumbers_cm-1": "762i 57 74 81 95 116 125 139 152 162 167 183 186 197 202 205 220 225 234 237 249 261 267 279 297 309 314 329 360 407 417 434 445 514 519 525 612 687 803 886 892 901 906 930 966 997 1012 1016 1021 1040 1066 1066 1092 1097 1120 1121 1193 1194 1257 1276 1335 1347 1375 1377 1382 1404 1406 1411 1415 1423 1426 1430 1436 1437 1438 1447 1452 1454 1464 2843 2847 2864 2866 2881 2886 2890 2900 2915 2918 2926 2941 2980 2982 2982 2993 3031 3035 3036 3060", "structure_Å": "Ti1 0.00 0.00 1.59; C2 2.17 0.42 2.43; H3 1.98 -0.62 2.74; H4 1.54 1.11 3.01; C5 3.59 0.73 2.53; H6 4.09 0.84 0.76; C7 4.03 2.10 2.96; H8 3.72 2.30 4.00; H9 3.61 2.90 2.34; H10 5.13 2.18 2.91; C11 4.52 -0.38 2.87; H12 4.46 -0.61 3.95; H13 4.26 -1.33 2.35; H14 5.57 -0.13 2.63; C15 -1.64 2.64 2.65; H16 -1.76 3.74 2.62; H17 -1.73 2.32 3.70; H18 -2.47 2.20 2.08; N19 -0.33 2.26 2.09; C20 0.66 3.10 2.79; H21 1.64 3.05 2.30; H22 0.34 4.16 2.76; H23 0.76 2.82 3.86; C24 -0.87 -2.96 2.91; H25 -1.86 -2.86 2.46; H26 -0.92 -2.58 3.95; H27 -0.63 -4.04 2.95; N28 0.16 -2.25 2.12; C29 1.46 -2.74 2.64; H30 1.61 -2.43 3.69; H31 1.49 -3.85 2.62; H32 2.29 -2.38 2.03; Cl33 -2.25 -0.32 2.48; Ti(s) -0.11 -0.04 -1.20; Al(s) 2.23 0.77 0.18; Al(s) -2.45 -0.83 0.13; Al(s) -0.10 2.47 0.15; Al(s) -0.11 -2.52 0.19; Ti(s) 4.50 1.54 -1.20"}}, "notes": ["Whatever has over nine atoms other than H is in a wider cell than the rest. Each energy is taken against its own cell's clean slab.", "Past the top further bonds part, to give Ti(N(CH3)2)2Cl* + CH3C(CH2)CH3* + H*, so the path doesn't end at the equation's products, and any backward rate follows only from detailed balance."], "run_times": ["a search for a fragment's poses with the learned potential PET-MAD (145 atoms): 1,522 s on 16 vCPUs (AMD EPYC).", "a search for a step's saddles with the learned potential PET-MAD (145 atoms): 2,851 s on 16 vCPUs (Intel Xeon).", "rev-vdW-DF2 search for a saddle and its ends in our DFT code, with the learned potential PET-MAD choosing the steps, 2 runs (145 atoms): 888 to 1,906 s each on 16 vCPUs (Intel Xeon).", "rev-vdW-DF2 relaxation of a slab in our DFT code (112 atoms): 58 s on 16 vCPUs (AMD EPYC).", "rev-vdW-DF2 single point on a slab in our DFT code, with a search for lower electronic states, 3 runs (112 to 145 atoms): 32 to 533 s each on 16 vCPUs (AMD EPYC).", "r²SCAN+rVV10 single point on a slab in our DFT code, with a search for lower electronic states, 2 runs (112 to 145 atoms): 96 to 149 s each on 16 vCPUs (AMD EPYC).", "optB88-vdW single point on a slab in our DFT code, with a search for lower electronic states, 2 runs (112 to 145 atoms): 53 to 57 s each on 16 vCPUs (AMD EPYC).", "RPBE single point on a slab in our DFT code, with a search for lower electronic states, 2 runs (112 to 145 atoms): 35 to 61 s each on 16 vCPUs (AMD EPYC, Intel Xeon).", "searches for saddles and their ends with a learned potential, and not DFT (145 atoms): 21 s on one shared H100.", "rev-vdW-DF2 force constants of an adsorbate by finite differences in our DFT code, 6 runs (145 atoms): 968 to 2,909 s each on 16 vCPUs (AMD EPYC, Intel Xeon)."]}